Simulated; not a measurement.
{"property": "migration barrier, by several methods", "host": "CdTe", "host_structure": "zinc-blende", "defect": "interstitial Be", "charge": 2, "unpaired_electrons": 0, "definition": "The highest point of the lowest path that was found on which the guest can travel without end in at least one direction, counted from the defect's lowest form (a form is a relaxed local minimum), at a fixed charge and spin. As for diffusion in equilibrium, the path needn't pass through that form, though a guest that starts there has to get out of it first. The guest may take a host atom's site while that atom stays beside it (within 3.3 Å for the lowest form, unless the path has a lower one, and about 4.7 Å on the way, or 0.3 Å more in the larger cell). It leaves out the energy to form the defect, and any trapping at others. That path is r²SCAN's, for travel in all three dimensions. Only this charge was tried. It needn't be the stable one at a given Fermi level.", "in_every_method": "The structures are r²SCAN's, in fixed supercells on the host's r²SCAN lattice, and the other methods' values are at those. A method shares the doubts of those that it builds on. There is no zero-point, thermal or spin–orbit term, and the two functionals have no added dispersion term. The values are for supercells with no spin polarisation, and a state with opposite moments on two parts of the defect can be lower. A charged cell has a uniform background, and no correction, which would nearly cancel in a barrier.", "check_against_measurements": "Only the two functionals were set against measurements of anything like this defect. The search can miss a lower form or path, which no later method would mend, and a measured barrier can include trapping or be along a harder direction.", "methods": [{"method": "r²SCAN", "program": "dft", "how": "Plane-wave PAW DFT, on the host's r²SCAN lattice, with the supercell fixed and all atoms free. Forms were relaxed from many starts and joined by climbing-image elastic bands, in r²SCAN at 420 eV, in 64 sites with 2×2×2 k-points. The search then went on from its low forms and hops in 128 sites with one mean-value k-point. In all it took 111 relaxations and 79 bands in r²SCAN. r²SCAN's barrier is from single points on the deciding structures, at 520 eV with 2×2×2 k-points. Those runs were made earlier, and aren't among the times below.", "known_error": "It missed 10 loosely measured barriers of interstitials, most in nitrides, by 0.43 eV on average (at worst 1.15 too low).", "barrier_eV": 0.75}, {"method": "HSE06", "program": "dft", "how": "r²SCAN's value, plus the change from r²SCAN to HSE06 in self-consistent single points, in 64 sites at 520 eV with 2×2×2 k-points.", "known_error": "With its own structures it did about as well as r²SCAN on those.", "barrier_eV": 0.78}, {"method": "RPA+ on r²SCAN's orbitals", "program": "dft", "how": "r²SCAN's value, plus the change from r²SCAN to exact exchange with random-phase correlation and a local short-range correction, evaluated once on r²SCAN's orbitals. That is for the whole cell of 64 sites at 500 eV, without the cores' correlation, at the one k-point (½, ½, 0).", "known_error": "It wasn't checked on this sort of defect, and was no nearer than r²SCAN to other guests' measured barriers. Another k-point moved its change by up to 0.24 eV in a test with a small gap, and by 0.03 or less in four others.", "barrier_eV": 0.76, "each_run_with_its_scf": ["94.8 minutes on 32 vCPUs, with 42 GiB", "94.5 minutes on 32 vCPUs, with 42 GiB"]}, {"method": "RPA+ on HSE06's orbitals", "program": "dft", "how": "HSE06's value, plus the change from HSE06 to exact exchange with random-phase correlation and a local short-range correction, evaluated once on HSE06's orbitals. That is for the whole cell of 64 sites at 500 eV, without the cores' correlation, at the one k-point (½, ½, 0).", "known_error": "It wasn't checked on this sort of defect, and was no nearer than r²SCAN to other guests' measured barriers. Other k-points moved its change by up to 0.05 eV in five hops in Si and Ge.", "barrier_eV": 0.74, "each_run_with_its_scf": ["95.3 minutes on 60 vCPUs, with 51 GiB", "117.5 minutes on 60 vCPUs, with 51 GiB"]}, {"method": "CCSD(T) embedded in RPA+", "program": "dft", "how": "The value in RPA+ on HSE06's orbitals, plus the change when coupled cluster with singles, doubles and perturbative triples replaces it for a region around the defect, in the same cell and at the same k-point. It keeps about 8 to 11 virtual natural orbitals for each occupied one, with an MP2 correction for more. The rest of the crystal stays in RPA+.", "known_error": "It wasn't checked on this sort of defect, and was no nearer than r²SCAN to other guests' measured barriers. A larger region or more virtual orbitals moved it by up to 0.03 eV in five simple closed-shell hops.", "why_null": "It wasn't run, since a region of whole shells, with all the nearest neighbours of the atoms that change, would have over about 48 occupied orbitals, the limit that was set for these machines' memory.", "barrier_eV": null}], "structures": {"about": "r²SCAN's places in the smaller cell, in Å, of the atoms near the change, at the minimum and then at the saddle, where like atoms are paired by nearness. The saddle needn't lie beside the minimum, so the arrows needn't show a single hop, and an atom's periodic image may be nearer to the guest than the place that is shown.", "unit_cell_ang": [[6.557, 0.0, 0.0], [0.0, 6.557, 0.0], [0.0, 0.0, 6.557]], "supercell_ang": [[0.0, 0.0, 13.115], [13.115, 0.0, 0.0], [0.0, 13.115, 0.0]], "atoms": ["Be 0.00 0.00 0.00 → -1.23 0.51 -0.40", "Cd 3.42 -0.01 0.00 → 1.13 -0.61 -0.18", "Te 1.48 -1.50 1.50 → 2.00 -1.97 1.94", "Te -1.40 1.46 1.46 → -1.56 1.62 1.56", "Te -1.40 -1.46 -1.46 → -1.51 -1.49 -1.54", "Te 1.49 1.50 -1.50 → 1.58 1.67 -1.64", "Te 5.00 -1.67 -1.67 → 4.93 -1.62 -1.64", "Te 5.00 1.67 1.66 → 4.98 1.64 1.62", "Cd 3.27 0.00 3.37 → 3.49 0.03 3.38", "Cd 3.27 -3.37 0.00 → 3.55 -3.45 0.02", "Cd -0.03 -3.39 3.39 → -0.03 -3.41 3.38"]}, "run_times": ["r²SCAN single point, in the DFT code, 2 runs (65 atoms): 94 s each on 16 vCPUs (Intel Xeon).", "HSE06 single point, in the DFT code, 2 runs (65 atoms): 349 to 403 s each on 16 vCPUs (AMD EPYC).", "RPA+ single point on r²SCAN's orbitals, in the DFT code, 2 runs (65 atoms): 5,669 to 5,691 s each on 32 vCPUs (Intel Xeon).", "RPA+ single point on HSE06's orbitals, in the DFT code, 2 runs (65 atoms): 5,721 to 7,053 s each on 60 vCPUs (Intel Xeon)."]}